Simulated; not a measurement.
{"formula": "WNiP", "space_group": "P-62m", "property": "pair of antisites", "of": {"defect": "Ni and W on each other's sites", "charge": 0}, "method": {"name": "r²SCAN supercell, relaxed in a fixed cell", "program": "dft", "known_error": "It wasn't checked against measurement; in our tests larger cells changed it by up to 0.52 eV, and may change it by more where the two atoms aren't neighbours or leave their sites."}, "notes": ["Two nearby atoms of unlike elements, from among Ni and W, were exchanged in a supercell of 54 atoms that repeats every 9.5 Å, and all atoms were relaxed in the fixed cell.", "The values leave out spin–orbit coupling."], "caution": "The crystal's structure or ground state is in some doubt; see the notes after the results.", "values": {"energy_to_exchange_two_nearby_atoms_eV": 0.87}, "structure": {"cell": {"a": 5.79, "c": 3.769}, "sites": [["W", "3f", 0.4144, 0, 0], ["Ni", "3g", 0.7473, 0, 0.5], ["P", "1a", 0, 0, 0], ["P", "2d", "1/3", "2/3", 0.5]], "relaxed_in": "r²SCAN", "starting_structure": "a calculated one from the Materials Project"}, "ground_state": {"method": "r²SCAN", "program": "dft", "energy_above_hull_meV_per_atom": 52, "magnetic_order": "none"}, "notes_on_the_results": {"notes": ["The cheapest pair is Ni–W (2.82 Å), whose exchange takes 0.87 eV.", "The mean distance to the atoms that were nearest to each site goes from 2.29 to 2.39 Å with W on Ni's site (4 P, which end at 2.31 to 2.49 Å) and from 2.53 to 2.52 Å with Ni on W's site (5 P, which end at 2.24 to 2.80 Å). Those atoms are each site's nearest before the swap, and needn't be so afterwards.", "A learned potential (PET-OMat) gave DFT its first guesses, and found no other low minimum by pushing the atoms around this pair, leaving aside any in which it goes back. Also relaxed: Ni–W (2.70 Å), 0.32 eV higher. That comparison is only on the relaxation's coarser k-points.", "The remaining notes are on the crystal's structure and ground state.", "Learned potentials relaxed some other structures of this formula and put them higher, and DFT didn't calculate them, so one may still be lower."]}, "run_times": {"this_property": ["The learned potential PET-OMat, relaxations of a supercell with an antisite pair (54 atoms, 2 defect positions): 32 s on 16 vCPUs (AMD EPYC).", "r²SCAN relaxation in a fixed cell, 3 runs (54 atoms, 3×3×3 k-mesh): from 43 s (5 steps) to 72 s (6 steps) on 16 vCPUs (AMD EPYC), summing to 2.7 min.", "r²SCAN single point, 5 runs (54 atoms): from 62 s (3×3×3 k-mesh, spin-polarised) to 4.7 min (6×6×6 k-mesh) on 16 vCPUs (AMD EPYC), summing to 9.2 min.", "r²SCAN single point, 2 runs (9 atoms): 9 s (162 k-points) and 32 s (1,296 k-points) on 4 vCPUs (AMD EPYC).", "Together these used 3.4 vCPU-hours.", "Its runs, timed or not, include those on the perfect crystal."]}}